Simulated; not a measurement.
{"formula": "Ba2Ca(PO4)2", "space_group": "C2/m", "property": "effective masses", "method": {"name": "r²SCAN without spin–orbit coupling or phonons, as the bare bands' conductivity masses, averaged over each edge's carriers at 300 K", "program": "The DFT code and BoltzTraP2 26.3.1", "known_error": "We have no test on bands as narrow as its holes', whose masses depend strongly on the functional, and whose real carriers often hop as small polarons, while in our tests the electrons' masses of 12 semiconductors were 8% off HSE06's."}, "notes": ["A carrier's mass is the harmonic mean over directions.", "The distance to the next band is the least at one k-point, among the states within 0.1 eV of the edge.", "Coordinates of k are in the reciprocal axes of the conventional cell.", "The remaining notes are on the crystal's structure and ground state.", "The gap in r²SCAN is typically 20 to 30% too narrow, by our tests."], "values": {"electron_mass_mₑ": 0.71, "electron_masses_by_direction_mₑ": {"at 9° from c": 0.65, "along b": 0.67, "at 9° from the normal to the bc plane": 0.85}, "electron_density_of_states_mass_mₑ": 0.7, "effective_density_of_conduction_states_at_300_K_per_cm3": 1.5e+19, "conduction_bottom_at": "Γ", "distance_to_the_next_conduction_band_eV": 1.96, "hole_mass_mₑ": 6.0, "hole_masses_by_direction_mₑ": {"at 3° from c": 3.7, "at 3° from the normal to the bc plane": 8.6, "along b": 8.8}, "hole_density_of_states_mass_mₑ": 7.5, "effective_density_of_valence_states_at_300_K_per_cm3": 5.2e+20, "valence_top_at": "zone-boundary point k = (0.5, 0.5, −0.5)", "distance_to_the_next_valence_band_eV": 0.07}, "structure": {"cell": {"a": 12.39, "b": 5.45, "c": 6.821, "beta": 104.79}, "sites": [["Ba", "4i", 0.3267, 0, 0.287], ["Ca", "2a", 0, 0, 0], ["P", "4i", 0.3517, 0, 0.7916], ["O", "4i", 0.2373, 0, 0.6348], ["O", "4i", 0.4473, 0, 0.6856], ["O", "8j", 0.141, 0.2702, 0.0716]], "relaxed_in": "r²SCAN", "starting_structure": "a calculated one, made by putting other elements into a structure from the Materials Project or the Crystallography Open Database and relaxing it with the learned potential PET-OMat"}, "ground_state": {"method": "r²SCAN", "program": "dft", "energy_above_hull_meV_per_atom": 60, "magnetic_order": "none"}, "run_times": {"this_property": ["r²SCAN single point with band energies, 5 runs (13 atoms, 48 k-points): from 8 s (bands at 72 k-points) to 19 s (bands at 320 k-points) on 16 vCPUs (AMD EPYC), summing to 65 s.", "BoltzTraP2, band interpolation and Boltzmann transport (13 atoms, 6 bands, 478 irreducible k-points): 6 s on 4 vCPUs (Intel Xeon).", "Together these used 18 vCPU-minutes."]}}